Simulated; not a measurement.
{"formula": "YHI2", "space_group": "R3m", "property": "electric field gradients and quadrupole couplings", "method": {"name": "r²SCAN+rVV10", "program": "dft", "known_error": "In our tests on 74 crystals, 83 quadrupole couplings of various elements lay typically 10% from the measured ones, and within 25% four times in five, though small ones can be far off."}, "notes": ["The gradients are for atoms at rest. Vzz is the tensor's principal value of largest size. A coupling is the size of eQVzz/h, for the isotope's tabulated quadrupole moment Q (Stone, IAEA, INDC(NDS)-0833, 2021). A site's number counts its element's sites in the structure's order.", "Spin–orbit coupling is left out, which can move the gradients at and beside I. In our tests it moved some heavy elements' by next to nothing, and Bi's in Bi₂Se₃ by over half.", "Our tests had no ²H.", "The remaining notes are on the crystal's structure and ground state.", "The gap of a halide in r²SCAN+rVV10 is typically 25 to 35% too narrow, by our tests.", "With spin–orbit coupling a gap in r²SCAN+rVV10 is usually too narrow, so it needn't be nearer the real one than the gap without."], "structure": {"cell": {"a": 3.984, "c": 23.173}, "sites": [["Y", "3a", 0, 0, 0], ["H", "3a", 0, 0, 0.3333], ["I", "3a", 0, 0, 0.5755], ["I", "3a", 0, 0, 0.7578]], "relaxed_in": "r²SCAN+rVV10", "starting_structure": "a calculated one from the Open Quantum Materials Database"}, "values": {"sites": {"Y": {"Vzz_1e21_V_per_m2": 2.84, "asymmetry": 0.0}, "H": {"Vzz_1e21_V_per_m2": -0.38, "asymmetry": 0.0, "isotope": "2H", "quadrupole_coupling_size_MHz": 0.026, "highest_NQR_line_MHz": 0.02}, "I1": {"Vzz_1e21_V_per_m2": 9.92, "asymmetry": 0.0, "Vzz_axis": "along c", "isotope": "127I", "quadrupole_coupling_size_MHz": 165, "highest_NQR_line_MHz": 49.5}, "I2": {"Vzz_1e21_V_per_m2": 9.78, "asymmetry": 0.0, "Vzz_axis": "along c", "isotope": "127I", "quadrupole_coupling_size_MHz": 163, "highest_NQR_line_MHz": 48.8}}}, "ground_state": {"method": "r²SCAN+rVV10", "program": "dft", "energy_above_hull_meV_per_atom": 0, "magnetic_order": "none"}, "notes_on_the_results": {"notes": ["By Löwdin's projections, I1's p orbital along the axis of Vzz holds 1.72 electrons, and the two across it 1.76 each on average; I2's p orbital along the axis of Vzz holds 1.72 electrons, and the two across it 1.76 each on average. These counts move charge from anions to cations, so they compare only between sites with like neighbours, and to about 0.03 electron. In our tests an imbalance of under 0.2 electron followed the gradient poorly.", "The remaining notes are on the crystal's structure and ground state.", "The crystal's relaxation began in space group Cm with 4 atoms in the primitive cell, and ended within 0.03 Å of the higher symmetry of space group R3m."]}, "run_times": {"this_property": ["r²SCAN+rVV10 single point with electric field gradients (4 atoms, 405 k-points): 21 s on 4 vCPUs (Intel Xeon).", "r²SCAN+rVV10 single point (4 atoms, 405 k-points): 24 s on 4 vCPUs (Intel Xeon).", "Together these used 3.0 vCPU-minutes."]}}